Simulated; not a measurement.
{"formula": "ErNi4As2", "space_group": "P4_2/mnm", "property": "plasma frequency and Fermi velocity", "method": {"name": "r²SCAN", "program": "Our DFT code and BoltzTraP2 26.3.1", "known_error": "In our tests on 28 metals, its plasma frequencies missed the measured ones by 13% in the median and were mostly too high, most of all in the magnets Fe and FeSn, at 1.7 and 2.6 times the measured."}, "notes": ["BoltzTraP2 interpolated the bands from 1755 irreducible k-points. The sums over the Fermi surface are at 300 K, without spin–orbit coupling. The plasma frequency is Drude's, unscreened. All electrons are taken to have one mean free path λ, which isn't calculated. Correlations that make electrons heavier are left out.", "The remaining notes are on the crystal's structure and ground state.", "Er is calculated as trivalent, with its 4f electrons held in the core, so their moment and levels are left out. Its PAW file is pslibrary's, regenerated with an added f projector that was set by agreement with VASP."], "structure": {"cell": {"a": 7.169, "c": 3.726}, "sites": [["Er", "2a", 0, 0, 0], ["Ni", "8i", 0.1544, 0.5879, 0], ["As", "4f", 0.2819, 0.2819, 0]], "relaxed_in": "r²SCAN", "starting_structure": "a measured one from the Crystallography Open Database"}, "values": {"plasma_frequency_eV": 2.9, "rms_fermi_velocity_1e5_m_per_s": 2.63, "resistivity_times_mean_free_path_1e-16_ohm_m2": 17.2, "lowest_plasma_frequency_eV": 2.45, "highest_plasma_frequency_eV": 3.64, "resistivity_times_mean_free_path_along_best_axis_1e-16_ohm_m2": 11.5, "resistivity_times_mean_free_path_along_worst_axis_1e-16_ohm_m2": 23.0}, "ground_state": {"method": "r²SCAN", "program": "our DFT code", "energy_above_hull_meV_per_atom": 0, "magnetic_order_without_4f_moments": "none"}, "notes_on_the_results": {"notes": ["The plasma frequency is 2.45 eV in the ab plane and 3.64 along c, with a root mean square of 2.90. On their own k-mesh, these sums have 0.63 states per eV and atom at the Fermi level.", "The resistivity times λ is 23.0 × 10⁻¹⁶ Ω m² in the ab plane and 11.5 along c, with a harmonic mean of 17.2."]}, "run_times": {"this_property": ["Our DFT code, r²SCAN single point with band energies (14 atoms, 224 k-points, bands at 54 k-points): 37 s on 4 vCPUs (AMD EPYC).", "Our DFT code, r²SCAN single point with band energies, 9 runs (14 atoms, 224 k-points): from 15 s (bands at 120 k-points) to 39 s (bands at 877 k-points) on 16 vCPUs (AMD EPYC), summing to 4.2 min.", "BoltzTraP2, band interpolation and Boltzmann transport, 5 runs (14 atoms, 8 bands): from 3 s (54 irreducible k-points) to 32 s (1,755 irreducible k-points) on 4 vCPUs (AMD EPYC), summing to 52 s.", "Together these used 73 vCPU-minutes."]}}